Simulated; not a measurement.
{"formula": "La2ZnNiO6", "space_group": "C2/m", "property": "phonon spectrum", "method": {"name": "harmonic phonons by finite displacements in r²SCAN+U", "program": "Our DFT code for the forces and phonopy 4.13 for the interpolation, with our own scripts for the force constants and sums", "known_error": "In our tests of r²SCAN, 11 of 136 crystals with a measured structure had an imaginary mode, and in 7 crystals whose lowest mode was at 20i to 73i cm⁻¹, VASP's lay within 9 cm⁻¹ of it."}, "notes": ["The force constants are from frozen waves at 6 distinct wavevectors, on a superlattice that is at least 10 Å across.", "The LO–TO splitting is from Born charges and ε∞ found by perturbation theory in our DFT code with r²SCAN+U.", "The zone's boundary is listed only where a wave doubles the cell.", "A negative frequency is an imaginary one.", "Wavevectors q are in the reciprocal axes of the conventional cell.", "The remaining notes are on the crystal's structure and ground state.", "In a compound of low-spin Fe, Co or Ni without moments, the gap in r²SCAN+U can be too wide as well as too narrow."], "caution": "Some of these results are doubtful; see the notes after them.", "structure": {"cell": {"a": 9.423, "b": 5.426, "c": 5.522, "beta": 125.44}, "sites": [["La", "4i", 0.2491, 0, 0.7453], ["Zn", "2a", 0, 0, 0], ["Ni", "2d", 0, 0.5, 0.5], ["O", "4i", 0.2601, 0, 0.1945], ["O", "8j", 0.0357, 0.2581, 0.2974]], "relaxed_in": "r²SCAN+U (U = 2.4 eV on Ni)", "starting_structure": "a calculated one from the Alexandria database"}, "values": {"has_imaginary_modes": true, "most_imaginary_frequency_cm-1": -17, "most_imaginary_at": "q = (1, 0, 0)", "highest_frequency_cm-1": 678, "optical_frequencies_at_gamma_cm-1": [69, 98, 140, 146, 146, 152, 157, 171, 225, 236, 243, 246, 270, 301, 368, 379, 395, 405, 421, 425, 442, 519, 521, 585, 586, 603, 660], "frequencies_at_zone_boundary_cm-1": {"q = (1, 0, 0)": [-17, 74, 98, 117, 135, 159, 162, 170, 175, 197, 199, 228, 263, 273, 294, 298, 335, 348, 359, 388, 409, 439, 462, 483, 519, 578, 581, 586, 600, 631], "q = (1, 0, 1/2)": [76, 91, 94, 118, 122, 124, 137, 167, 191, 197, 212, 219, 220, 250, 269, 273, 336, 364, 367, 377, 395, 420, 476, 487, 524, 525, 568, 571, 642, 678], "q = (0, 0, 1/2)": [78, 86, 99, 104, 113, 128, 143, 160, 182, 195, 205, 223, 229, 255, 271, 273, 333, 357, 373, 378, 392, 408, 489, 494, 520, 522, 566, 573, 642, 677], "q = (1/2, 1/2, 0)": [79, 93, 107, 111, 123, 131, 176, 179, 195, 196, 215, 221, 230, 264, 268, 312, 323, 349, 361, 400, 401, 429, 454, 469, 512, 516, 569, 579, 634, 676], "q = (1/2, 1/2, 1/2)": [81, 88, 92, 113, 121, 130, 167, 173, 198, 202, 240, 251, 252, 265, 275, 303, 330, 346, 353, 364, 424, 426, 472, 474, 522, 575, 581, 590, 600, 625]}, "dispersion_cm-1": {"(ζ, 0, 0)": {"ζ = 0": [0, 0, 0, 69, 98, 140, 146, 146, 152, 171, 182, 225, 243, 244, 270, 301, 306, 369, 379, 395, 405, 425, 439, 447, 519, 521, 586, 603, 649, 660], "ζ = 1/2*": [-31, 58, 111, 113, 116, 126, 151, 159, 161, 170, 193, 234, 257, 264, 281, 281, 324, 356, 363, 406, 406, 442, 444, 450, 518, 538, 580, 589, 631, 659], "ζ = 1": [-17, 74, 98, 117, 135, 159, 162, 170, 175, 197, 199, 228, 263, 273, 294, 298, 335, 348, 359, 388, 409, 439, 462, 483, 519, 578, 581, 586, 600, 631]}, "(0, ζ, 0)": {"ζ = 0": [0, 0, 0, 69, 98, 140, 146, 152, 157, 171, 181, 236, 243, 246, 261, 299, 309, 368, 379, 395, 417, 421, 425, 442, 519, 521, 585, 603, 652, 660], "ζ = 1/2*": [70, 87, 111, 112, 130, 145, 164, 177, 195, 199, 207, 223, 248, 252, 266, 322, 324, 337, 386, 388, 409, 424, 449, 463, 514, 526, 564, 598, 630, 665], "ζ = 1": [-17, 74, 98, 117, 135, 159, 162, 170, 175, 197, 199, 228, 263, 273, 294, 298, 335, 348, 359, 388, 409, 439, 462, 483, 519, 578, 581, 586, 600, 631]}, "(0, 0, ζ)": {"ζ = 0": [0, 0, 0, 69, 98, 140, 146, 146, 152, 159, 188, 225, 236, 243, 270, 301, 312, 369, 379, 395, 405, 423, 425, 476, 519, 521, 586, 591, 657, 660], "ζ = 1/4*": [47, 58, 88, 106, 125, 127, 139, 153, 156, 170, 183, 223, 227, 261, 266, 300, 316, 360, 368, 394, 400, 416, 458, 489, 520, 520, 576, 582, 646, 672], "ζ = 1/2": [78, 86, 99, 104, 113, 128, 143, 160, 182, 195, 205, 223, 229, 255, 271, 273, 333, 357, 373, 378, 392, 408, 489, 494, 520, 522, 566, 573, 642, 677]}}, "density_of_states": {"bin_width_cm-1": 40, "percent_of_modes": [0, 4, 10, 8, 11, 8, 9, 4, 6, 7, 7, 6, 4, 4, 7, 3, 3], "percent_imaginary": 0.1}, "mean_frequency_cm-1": null, "zero_point_energy_meV_per_atom": null, "vibrational_entropy_J_per_K_mol_atoms": null, "isochoric_heat_capacity_J_per_K_mol_atoms": null}, "ground_state": {"method": "r²SCAN+U", "program": "our DFT code", "energy_above_hull_meV_per_atom": 2, "magnetic_order": "none"}, "notes_on_the_results": {"notes": ["There are imaginary modes at 1 of the 6 wavevectors that were calculated. The lowest calculated mode is 17i cm⁻¹ at the zone-boundary point q = (1, 0, 0). It has 63% of its kinetic energy on La and 37% on O, and moves the atoms mostly along b. O moves furthest. So the crystal would probably distort at 0 K, unless zero-point motion prevents it. Heat can make such a structure stable, which harmonic phonons can't show. The interpolation between the waves goes down to 31i cm⁻¹, which may be its own error.", "The optical frequencies at Γ are without the shift of the longitudinal modes, which takes none above the highest.", "The sums over the modes don't count as values, since they need every mode to be real. With every imaginary mode taken as a real one of the same size, the sums over the zone give a mean frequency of 318 cm⁻¹, a zero-point energy of 59.1 meV per atom, and at 298 K an entropy of 21.7 and a heat capacity of 20.0 J/(K·mol of atoms). The lowest gap in the spectrum runs from 499 to 512 cm⁻¹.", "The dispersion's lines are in the reciprocal axes of the conventional cell, and run from Γ up to the wave that doubles the primitive cell. A point with * is interpolated, which is least sure for the lowest branches, and can make a real mode imaginary. At ζ = 0 the longitudinal modes have their shift for that direction. A mode with * that lies below the lowest calculated one may be the interpolation's own error. Here the interpolation may well make the lowest modes too soft."]}, "run_times": {"this_property": ["Our DFT code, r²SCAN+U single point, 23 runs (10 atoms, 6×6×6 k-mesh): 16 to 32 s each on 4 vCPUs (AMD EPYC), summing to 10 min.", "Our DFT code, r²SCAN+U single point, 62 runs (20 atoms, 108 k-points): 14 to 21 s each on 16 vCPUs (AMD EPYC), summing to 17 min.", "Our DFT code, r²SCAN+U DFPT permittivity and Born charges with their ground state (10 atoms, 5×5×5 k-mesh, further k-points of its own for the field's response): 59 s on 16 vCPUs (AMD EPYC).", "phonopy, phonon spectrum and thermal properties from given force constants (10 atoms): 6 s on 4 vCPUs (Intel Xeon).", "phonopy, phonon density of states from given force constants (10 atoms): 3 s on 4 vCPUs (Intel Xeon).", "phonopy, phonon dispersion from given force constants (10 atoms): 1 s on 4 vCPUs (Intel Xeon).", "Together these used 5.6 vCPU-hours."]}}